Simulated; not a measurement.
{"material": "amorphous Si₀.₆Mg₀.₄O₁.₆ on Si", "family": "amorphous insulators on silicon, germanium and other cubic channels", "design": {"channel": "Si", "host": "Si", "guest": "Mg", "share": 0.4, "nitrogen": 0}, "what": "one periodic stack of amorphous Si₀.₆Mg₀.₄O₁.₆ and Si(001), with two interfaces", "formula": "Mg20O96Si118", "method": "A stack is periodic, with two abrupt interfaces on Si(001), and has no native oxide, interlayer, hydrogen or fixed charge. The insulator has just enough extra anions to take the electrons of the faces' cut bonds. The insulator was melted and quenched between the faces by the learned potential PET-MAD, with every mass set to 25 u, under restraints that keep the channel whole, its back bonds free of anions, the anions apart and the film unpolarised. Then r²SCAN relaxed it for up to about eight steps at one k-point, with the channel's inner planes held, and lined up the two sides by the potentials at their atoms. The insulator's edges are medians over 6 cells of the glass alone, which PET-MAD quenched and r²SCAN relaxed. They are from PBE0 with 1/ε∞ of exact exchange, in one snapshot of PET-MAD's zero-point and 300 K vibrations. The channel's edges are HSE06's at r²SCAN's lattice, with the valence edge raised as spin–orbit coupling raises r²SCAN's. The code is our DFT code, but for the channel's lattice and spin–orbit shift and the glass's ε∞, which are VASP's.", "check_against_measurements": {"summary": "This method failed its check, against internal photoemission from one group on 12 channels and photoemission from seven groups on silicon. Between channels, a change in the insulator's conduction edge over the channel's valence edge was 0.68 eV off (root mean square), where 0.5 was allowed and predicting no change gives 0.70. A change of insulator was 0.69 eV off for electrons, against 0.64, and 0.87 for holes, against 0.92. Without silica, both were about twice as far off as predicting no change. Against internal photoemission, the conduction edges of insulators other than silica lay 0.5 eV too low on silicon, on average, and 0.5 eV too high on germanium. Barriers for holes were 0.7 eV too high on average, and Al₂O₃'s and HfO₂'s on silicon 0.9 to 2.3 eV too high. Nine of the alloy channels weren't compared, SiGe among them. The channel's gap, which the barrier for electrons subtracts, is unchecked, as are the density, the permittivity and the bonds.", "properties": {}}, "caveats": ["The potential feels no long-range field, and it sets where the ions near the interface end up, and so the interface's dipole. Melting eight pairs again in r²SCAN moved their mean barriers by up to 0.7 eV, and the standard errors leave that out.", "A stack has a gap if r²SCAN gives it over 0.3 eV at its one k-point. The others are averaged in, and the mean is unsound if they are the majority.", "By our own rule, a cell is partly crystallised if its cations' strongest Bragg peak is over half a perfect crystal's. Glassy ones have 0.15 to 0.4 of it, and some lie between.", "The hybrid's gaps of these glasses can miss those of real films by about 2 eV either way. Silica's is 9.9 eV against a measured 8.9 (Afanas'ev and Stesmans, 2000)."], "against_photoemission": "This very pair wasn't compared. In the check's Si₀.₆Hf₀.₄O₂ on Si, the insulator's conduction edge over the channel's valence edge is 0.28 eV above one group's measured value, and the barrier for holes is 1.22 eV above one group's measured value. In the check's SiO₂ on Si, the insulator's conduction edge over the channel's valence edge is 0.11 eV below the median of 3 series of measurements (whose values span 0.2 eV), and the barrier for holes is 1.13 eV above the median of 5 series of measurements (whose values span 0.5 eV). This design may miss by another amount.", "this_stack": {"electron_barrier_ev": 2.423, "hole_barrier_ev": 4.463, "r2scan_gap_at_one_k_point_ev": 0.872}, "mean_of_all_stacks": {"electron_barrier_ev": 2.216, "hole_barrier_ev": 4.671, "percent_with_a_gap": 100.0}, "partly_crystallised": false, "strongest_bragg_peak_of_the_cations": 0.286, "mean_atom_of_the_channel_faces": {"bonds_to_insulator_anions": 1.938, "bonds_to_insulator_cations": 0.0, "bonds_along_the_face": 0.0, "share_with_under_four_bonds": 0.062}, "largest_force_left_ev_angstrom": 0.137, "quench_ps": 14.1, "structure_from_learned_potential": {"lattice_angstrom": [[10.88, 0.0, 0.0], [0.0, 10.88, 0.0], [0.0, 0.0, 31.723]], "sites_fractional": [["Si", 0.0301, 0.0165, 0.4315], ["Si", 0.2349, 0.2289, 0.431], ["Si", 0.0218, 0.5077, 0.4374], ["Si", 0.2227, 0.7228, 0.4317], ["Si", 0.5331, 0.0139, 0.4243], ["Si", 0.721, 0.2385, 0.4258], ["Si", 0.5241, 0.5099, 0.4262], ["Si", 0.7212, 0.7267, 0.4241], ["Si", 0.1252, 0.3722, 0.3891], ["Si", 0.374, 0.119, 0.3878], ["Si", 0.1231, 0.8674, 0.3873], ["Si", 0.3686, 0.6184, 0.389], ["Si", 0.6224, 0.3734, 0.3803], ["Si", 0.8785, 0.1259, 0.3908], ["Si", 0.626, 0.87, 0.3801], ["Si", 0.8795, 0.6168, 0.3909], ["Si", 0.9988, 0.2506, 0.345], ["Si", 0.2491, 0.9948, 0.3442], ["Si", 0.9951, 0.7467, 0.3446], ["Si", 0.248, 0.4957, 0.3442], ["Si", 0.4934, 0.245, 0.3422], ["Si", 0.7564, 0.0031, 0.3433], ["Si", 0.4913, 0.7443, 0.3428], ["Si", 0.7548, 0.5015, 0.343], ["Si", 0.125, 0.125, 0.3001], ["Si", 0.375, 0.375, 0.3001], ["Si", 0.125, 0.625, 0.3001], ["Si", 0.375, 0.875, 0.3001], ["Si", 0.625, 0.125, 0.3001], ["Si", 0.875, 0.375, 0.3001], ["Si", 0.625, 0.625, 0.3001], ["Si", 0.875, 0.875, 0.3001], ["Si", 0.0, 0.0, 0.2572], ["Si", 0.25, 0.25, 0.2572], ["Si", 0.0, 0.5, 0.2572], ["Si", 0.25, 0.75, 0.2572], ["Si", 0.5, 0.0, 0.2572], ["Si", 0.75, 0.25, 0.2572], ["Si", 0.5, 0.5, 0.2572], ["Si", 0.75, 0.75, 0.2572], ["Si", 0.125, 0.375, 0.2143], ["Si", 0.375, 0.125, 0.2143], ["Si", 0.125, 0.875, 0.2143], ["Si", 0.375, 0.625, 0.2143], ["Si", 0.625, 0.375, 0.2143], ["Si", 0.875, 0.125, 0.2143], ["Si", 0.625, 0.875, 0.2143], ["Si", 0.875, 0.625, 0.2143], ["Si", 0.0, 0.25, 0.1715], ["Si", 0.25, 0.0, 0.1715], ["Si", 0.0, 0.75, 0.1715], ["Si", 0.25, 0.5, 0.1715], ["Si", 0.5, 0.25, 0.1715], ["Si", 0.75, 0.0, 0.1715], ["Si", 0.5, 0.75, 0.1715], ["Si", 0.75, 0.5, 0.1715], ["Si", 0.125, 0.125, 0.1286], ["Si", 0.375, 0.375, 0.1286], ["Si", 0.125, 0.625, 0.1286], ["Si", 0.375, 0.875, 0.1286], ["Si", 0.625, 0.125, 0.1286], ["Si", 0.875, 0.375, 0.1286], ["Si", 0.625, 0.625, 0.1286], ["Si", 0.875, 0.875, 0.1286], ["Si", 0.9961, 0.0024, 0.0846], ["Si", 0.241, 0.2602, 0.0863], ["Si", 0.9962, 0.5078, 0.0845], ["Si", 0.245, 0.7548, 0.0846], ["Si", 0.4962, 0.0052, 0.0859], ["Si", 0.7408, 0.2553, 0.0862], ["Si", 0.4972, 0.5057, 0.086], ["Si", 0.7492, 0.7495, 0.0866], ["Si", 0.1219, 0.3918, 0.0398], ["Si", 0.3678, 0.1342, 0.0462], ["Si", 0.1212, 0.876, 0.04], ["Si", 0.3712, 0.6288, 0.0421], ["Si", 0.6159, 0.3778, 0.0433], ["Si", 0.8607, 0.1314, 0.0433], ["Si", 0.6293, 0.8802, 0.0451], ["Si", 0.8731, 0.6335, 0.0412], ["Si", 0.0034, 0.2428, 0.0041], ["Si", 0.2188, 0.0403, 0.0035], ["Si", 0.9793, 0.7731, 0.9951], ["Si", 0.2725, 0.4917, 0.9953], ["Si", 0.4702, 0.27, 0.0018], ["Si", 0.7683, 0.9809, 0.0004], ["Si", 0.4766, 0.786, 0.0069], ["Si", 0.7447, 0.5011, 0.0024], ["O", 0.1086, 0.3465, 0.5413], ["Si", 0.2724, 0.0016, 0.5763], ["Mg", 0.7498, 0.279, 0.8417], ["O", 0.4189, 0.5168, 0.6486], ["Mg", 0.3812, 0.344, 0.5167], ["O", 0.6631, 0.4846, 0.5295], ["O", 0.479, 0.3669, 0.8933], ["O", 0.7749, 0.1831, 0.7578], ["O", 0.5007, 0.8723, 0.7436], ["O", 0.647, 0.5413, 0.6111], ["O", 0.2483, 0.5557, 0.9501], ["O", 0.5964, 0.5829, 0.6874], ["O", 0.2883, 0.8809, 0.8888], ["Si", 0.9915, 0.6105, 0.6727], ["Si", 0.3694, 0.2784, 0.8778], ["O", 0.7632, 0.7691, 0.5791], ["Si", 0.1797, 0.9308, 0.8576], ["O", 0.2338, 0.3708, 0.6384], ["Si", 0.6322, 0.8626, 0.4965], ["O", 0.9748, 0.4474, 0.4815], ["O", 0.0007, 0.9672, 0.4794], ["O", 0.6878, 0.7877, 0.9315], ["Si", 0.9003, 0.1442, 0.7857], ["O", 0.8434, 0.7841, 0.8311], ["O", 0.5511, 0.2589, 0.5234], ["O", 0.28, 0.7884, 0.4712], ["O", 0.7009, 0.0174, 0.9553], ["O", 0.2155, 0.9441, 0.8084], ["Mg", 0.3429, 0.8851, 0.7713], ["O", 0.5356, 0.0804, 0.6143], ["Mg", 0.3862, 0.9967, 0.9264], ["O", 0.4924, 0.7143, 0.607], ["O", 0.0377, 0.2527, 0.6132], ["O", 0.2419, 0.057, 0.9539], ["O", 0.6318, 0.2015, 0.687], ["O", 0.7079, 0.9887, 0.7174], ["O", 0.5231, 0.9438, 0.4718], ["Si", 0.6147, 0.8735, 0.7115], ["Si", 0.6852, 0.9265, 0.9155], ["Si", 0.3238, 0.6246, 0.818], ["O", 0.7607, 0.2876, 0.9066], ["Mg", 0.2893, 0.1086, 0.8241], ["O", 0.8701, 0.1493, 0.6831], ["Si", 0.0926, 0.3478, 0.6503], ["O", 0.214, 0.8105, 0.726], ["O", 0.2405, 0.3205, 0.8962], ["Si", 0.977, 0.4289, 0.5338], ["O", 0.0277, 0.7225, 0.6413], ["O", 0.8005, 0.0238, 0.5994], ["O", 0.7654, 0.5896, 0.8968], ["O", 0.836, 0.4092, 0.9754], ["O", 0.6061, 0.3817, 0.8079], ["Mg", 0.7311, 0.4158, 0.5811], ["Si", 0.3699, 0.3982, 0.6203], ["Si", 0.6219, 0.373, 0.5], ["O", 0.4404, 0.0198, 0.8114], ["O", 0.6519, 0.924, 0.8184], ["O", 0.874, 0.3378, 0.5548], ["O", 0.071, 0.6156, 0.7157], ["O", 0.6225, 0.6197, 0.4376], ["O", 0.5143, 0.6385, 0.9064], ["Si", 0.5851, 0.2018, 0.6371], ["Si", 0.0154, 0.1339, 0.7007], ["O", 0.7306, 0.3187, 0.4695], ["O", 0.4436, 0.3526, 0.7464], ["O", 0.0296, 0.7157, 0.953], ["Si", 0.7935, 0.9109, 0.5692], ["Mg", 0.1553, 0.8718, 0.6667], ["O", 0.6949, 0.264, 0.6104], ["O", 0.1724, 0.9374, 0.5433], ["O", 0.6549, 0.579, 0.9701], ["O", 0.5812, 0.8497, 0.6646], ["Si", 0.4557, 0.3744, 0.7949], ["O", 0.078, 0.2697, 0.6925], ["O", 0.9473, 0.4335, 0.9001], ["O", 0.5046, 0.433, 0.4713], ["O", 0.9101, 0.2344, 0.8237], ["O", 0.6294, 0.123, 0.4369], ["O", 0.1037, 0.1349, 0.0082], ["O", 0.6296, 0.1481, 0.8535], ["Si", 0.8753, 0.5293, 0.87], ["Si", 0.6895, 0.5088, 0.8003], ["Si", 0.8752, 0.3409, 0.9317], ["O", 0.8093, 0.4661, 0.8293], ["Si", 0.5546, 0.0271, 0.8418], ["O", 0.1213, 0.6183, 0.4465], ["O", 0.5205, 0.1892, 0.9641], ["Mg", 0.3779, 0.5102, 0.9084], ["O", 0.2802, 0.9305, 0.6208], ["Si", 0.1059, 0.2205, 0.5676], ["O", 0.1315, 0.1225, 0.4405], ["Si", 0.7963, 0.924, 0.8332], ["O", 0.4057, 0.5051, 0.8112], ["O", 0.9852, 0.2483, 0.9503], ["O", 0.8803, 0.0036, 0.8034], ["O", 0.633, 0.6314, 0.8159], ["O", 0.4049, 0.98, 0.5529], ["Mg", 0.623, 0.6537, 0.561], ["O", 0.0795, 0.0232, 0.6783], ["O", 0.4006, 0.1355, 0.8859], ["O", 0.6969, 0.7553, 0.7335], ["O", 0.0128, 0.116, 0.5477], ["O", 0.3753, 0.3822, 0.9862], ["Si", 0.0345, 0.9768, 0.5287], ["O", 0.99, 0.6157, 0.8552], ["Mg", 0.1403, 0.66, 0.9101], ["O", 0.0711, 0.8258, 0.8624], ["O", 0.3798, 0.4092, 0.5716], ["O", 0.9389, 0.8831, 0.5518], ["Mg", 0.1471, 0.1772, 0.9171], ["O", 0.4293, 0.8577, 0.9673], ["Si", 0.7234, 0.62, 0.7134], ["O", 0.4683, 0.2996, 0.6437], ["Mg", 0.5093, 0.4061, 0.6959], ["O", 0.1485, 0.0724, 0.8684], ["Mg", 0.4192, 0.7681, 0.878], ["O", 0.0262, 0.7514, 0.7814], ["O", 0.2195, 0.6245, 0.7821], ["Si", 0.9866, 0.7476, 0.8298], ["O", 0.7425, 0.8085, 0.4679], ["O", 0.4063, 0.7501, 0.8142], ["Mg", 0.5909, 0.2283, 0.9111], ["Mg", 0.5778, 0.7741, 0.789], ["O", 0.3724, 0.2768, 0.8235], ["O", 0.6921, 0.9595, 0.5311], ["Si", 0.5396, 0.6067, 0.6374], ["O", 0.2361, 0.15, 0.5757], ["O", 0.7292, 0.5157, 0.7503], ["Mg", 0.8591, 0.1894, 0.599], ["O", 0.8781, 0.8853, 0.9878], ["O", 0.2808, 0.6236, 0.8676], ["Si", 0.1359, 0.7056, 0.7497], ["Si", 0.6523, 0.6445, 0.9239], ["Mg", 0.4713, 0.896, 0.6214], ["O", 0.2881, 0.2772, 0.4738], ["O", 0.9722, 0.5595, 0.5561], ["Mg", 0.5564, 0.0962, 0.5519], ["O", 0.8444, 0.616, 0.6845], ["O", 0.5494, 0.9436, 0.8899], ["O", 0.0149, 0.4744, 0.6516], ["O", 0.7934, 0.9611, 0.8829], ["Si", 0.745, 0.1297, 0.711], ["Mg", 0.9424, 0.7086, 0.5841], ["O", 0.0113, 0.129, 0.7521], ["O", 0.5477, 0.7627, 0.5191], ["Mg", 0.3891, 0.8507, 0.5095]]}, "structure_after_r2scan": {"lattice_angstrom": [[10.88, 0.0, 0.0], [0.0, 10.88, 0.0], [0.0, 0.0, 31.723]], "sites_fractional": [["Si", 0.0357, 0.0199, 0.4299], ["Si", 0.2406, 0.2303, 0.4304], ["Si", 0.0272, 0.5102, 0.4361], ["Si", 0.2272, 0.7243, 0.4306], ["Si", 0.5382, 0.0156, 0.4226], ["Si", 0.725, 0.2401, 0.4251], ["Si", 0.5298, 0.5124, 0.4258], ["Si", 0.7269, 0.7282, 0.4215], ["Si", 0.1289, 0.3727, 0.389], ["Si", 0.3768, 0.1189, 0.3876], ["Si", 0.1263, 0.869, 0.3867], ["Si", 0.3719, 0.6179, 0.3889], ["Si", 0.6253, 0.3744, 0.3801], ["Si", 0.8818, 0.127, 0.3906], ["Si", 0.6287, 0.8708, 0.3785], ["Si", 0.884, 0.6165, 0.3902], ["Si", 0.0011, 0.252, 0.3446], ["Si", 0.2508, 0.9964, 0.3435], ["Si", 0.9975, 0.7481, 0.344], ["Si", 0.2495, 0.4969, 0.3438], ["Si", 0.4952, 0.2459, 0.342], ["Si", 0.7585, 0.0054, 0.3427], ["Si", 0.4921, 0.7444, 0.3424], ["Si", 0.7563, 0.5029, 0.3425], ["Si", 0.125, 0.125, 0.3001], ["Si", 0.375, 0.375, 0.3001], ["Si", 0.125, 0.625, 0.3001], ["Si", 0.375, 0.875, 0.3001], ["Si", 0.625, 0.125, 0.3001], ["Si", 0.875, 0.375, 0.3001], ["Si", 0.625, 0.625, 0.3001], ["Si", 0.875, 0.875, 0.3001], ["Si", 0.0, 0.0, 0.2572], ["Si", 0.25, 0.25, 0.2572], ["Si", 0.0, 0.5, 0.2572], ["Si", 0.25, 0.75, 0.2572], ["Si", 0.5, 0.0, 0.2572], ["Si", 0.75, 0.25, 0.2572], ["Si", 0.5, 0.5, 0.2572], ["Si", 0.75, 0.75, 0.2572], ["Si", 0.125, 0.375, 0.2143], ["Si", 0.375, 0.125, 0.2143], ["Si", 0.125, 0.875, 0.2143], ["Si", 0.375, 0.625, 0.2143], ["Si", 0.625, 0.375, 0.2143], ["Si", 0.875, 0.125, 0.2143], ["Si", 0.625, 0.875, 0.2143], ["Si", 0.875, 0.625, 0.2143], ["Si", 0.0, 0.25, 0.1715], ["Si", 0.25, 0.0, 0.1715], ["Si", 0.0, 0.75, 0.1715], ["Si", 0.25, 0.5, 0.1715], ["Si", 0.5, 0.25, 0.1715], ["Si", 0.75, 0.0, 0.1715], ["Si", 0.5, 0.75, 0.1715], ["Si", 0.75, 0.5, 0.1715], ["Si", 0.125, 0.125, 0.1286], ["Si", 0.375, 0.375, 0.1286], ["Si", 0.125, 0.625, 0.1286], ["Si", 0.375, 0.875, 0.1286], ["Si", 0.625, 0.125, 0.1286], ["Si", 0.875, 0.375, 0.1286], ["Si", 0.625, 0.625, 0.1286], ["Si", 0.875, 0.875, 0.1286], ["Si", 0.9992, 0.9994, 0.0842], ["Si", 0.2444, 0.2574, 0.0863], ["Si", 0.9983, 0.5061, 0.0842], ["Si", 0.2479, 0.7517, 0.0846], ["Si", 0.4997, 0.0023, 0.0862], ["Si", 0.7442, 0.252, 0.0863], ["Si", 0.5003, 0.5028, 0.0858], ["Si", 0.7511, 0.7475, 0.086], ["Si", 0.1279, 0.3903, 0.0398], ["Si", 0.3733, 0.131, 0.0466], ["Si", 0.1264, 0.8727, 0.0395], ["Si", 0.3748, 0.6256, 0.0416], ["Si", 0.6191, 0.373, 0.0434], ["Si", 0.8649, 0.1296, 0.0425], ["Si", 0.6325, 0.8802, 0.0441], ["Si", 0.8758, 0.6315, 0.0401], ["Si", 0.0146, 0.2376, 0.0053], ["Si", 0.2274, 0.0365, 0.0037], ["Si", 0.9851, 0.7703, 0.9946], ["Si", 0.2802, 0.4857, 0.9948], ["Si", 0.4755, 0.264, 0.0017], ["Si", 0.7748, 0.9781, 0.9994], ["Si", 0.4806, 0.7828, 0.006], ["Si", 0.7503, 0.4931, 0.0031], ["O", 0.1199, 0.3504, 0.5395], ["Si", 0.2826, 0.0007, 0.5736], ["Mg", 0.7624, 0.2717, 0.8424], ["O", 0.4369, 0.5299, 0.648], ["Mg", 0.3869, 0.3495, 0.5163], ["O", 0.6714, 0.4834, 0.5304], ["O", 0.5101, 0.3533, 0.8936], ["O", 0.7726, 0.1124, 0.7514], ["O", 0.5199, 0.8556, 0.7401], ["O", 0.6661, 0.5629, 0.6114], ["O", 0.2572, 0.5473, 0.949], ["O", 0.6264, 0.5564, 0.6886], ["O", 0.2981, 0.8805, 0.8881], ["Si", 0.0155, 0.6031, 0.6711], ["Si", 0.3998, 0.2696, 0.8764], ["O", 0.7717, 0.7752, 0.578], ["Si", 0.1917, 0.9317, 0.8564], ["O", 0.2549, 0.3707, 0.6409], ["Si", 0.6426, 0.8645, 0.4933], ["O", 0.9815, 0.4501, 0.4807], ["O", 0.0061, 0.9667, 0.4777], ["O", 0.6882, 0.7781, 0.9356], ["Si", 0.9014, 0.1204, 0.7796], ["O", 0.8617, 0.7695, 0.8264], ["O", 0.5553, 0.2608, 0.523], ["O", 0.2851, 0.7893, 0.4703], ["O", 0.7089, 0.0127, 0.953], ["O", 0.2358, 0.9412, 0.8077], ["Mg", 0.3635, 0.8779, 0.771], ["O", 0.544, 0.0793, 0.6117], ["Mg", 0.3952, 0.9931, 0.9266], ["O", 0.4941, 0.7112, 0.5974], ["O", 0.0568, 0.2512, 0.6109], ["O", 0.2536, 0.0596, 0.9543], ["O", 0.6415, 0.1819, 0.6834], ["O", 0.7065, 0.9535, 0.6932], ["O", 0.5301, 0.9448, 0.4701], ["Si", 0.6259, 0.835, 0.7061], ["Si", 0.6954, 0.9122, 0.9156], ["Si", 0.3448, 0.6187, 0.8184], ["O", 0.7851, 0.2771, 0.9065], ["Mg", 0.3153, 0.1014, 0.824], ["O", 0.8791, 0.1325, 0.6777], ["Si", 0.1121, 0.3411, 0.6492], ["O", 0.2339, 0.8061, 0.7248], ["O", 0.2727, 0.3228, 0.8942], ["Si", 0.9874, 0.433, 0.5329], ["O", 0.0469, 0.7178, 0.6401], ["O", 0.8075, 0.0302, 0.5957], ["O", 0.7784, 0.5924, 0.8974], ["O", 0.8436, 0.4003, 0.9768], ["O", 0.6299, 0.3735, 0.8062], ["Mg", 0.743, 0.4263, 0.5831], ["Si", 0.3868, 0.4095, 0.6203], ["Si", 0.6282, 0.3742, 0.5001], ["O", 0.4646, 0.0107, 0.809], ["O", 0.6738, 0.9147, 0.8174], ["O", 0.8853, 0.3435, 0.5551], ["O", 0.0998, 0.6068, 0.7132], ["O", 0.6276, 0.6233, 0.4366], ["O", 0.5235, 0.6272, 0.9048], ["Si", 0.595, 0.2017, 0.6345], ["Si", 0.0239, 0.1211, 0.6958], ["O", 0.7357, 0.3195, 0.4692], ["O", 0.4594, 0.3643, 0.7465], ["O", 0.0376, 0.7137, 0.9523], ["Si", 0.803, 0.9151, 0.5663], ["Mg", 0.1705, 0.8626, 0.6642], ["O", 0.705, 0.2674, 0.6089], ["O", 0.1808, 0.9384, 0.5413], ["O", 0.6597, 0.5619, 0.9689], ["O", 0.5717, 0.7731, 0.6632], ["Si", 0.4784, 0.3734, 0.7952], ["O", 0.0873, 0.258, 0.6899], ["O", 0.9622, 0.4365, 0.9036], ["O", 0.512, 0.4381, 0.4717], ["O", 0.8998, 0.2335, 0.8097], ["O", 0.6319, 0.1259, 0.4363], ["O", 0.1099, 0.1263, 0.0096], ["O", 0.6495, 0.1346, 0.8555], ["Si", 0.8905, 0.5298, 0.8725], ["Si", 0.7171, 0.4989, 0.7998], ["Si", 0.8922, 0.3376, 0.9335], ["O", 0.8294, 0.4604, 0.8325], ["Si", 0.5751, 0.0154, 0.8411], ["O", 0.1255, 0.6206, 0.446], ["O", 0.5265, 0.1814, 0.9642], ["Mg", 0.3868, 0.4936, 0.9066], ["O", 0.292, 0.9284, 0.618], ["Si", 0.1193, 0.222, 0.5645], ["O", 0.1362, 0.1253, 0.4412], ["Si", 0.8165, 0.9086, 0.8337], ["O", 0.4263, 0.4963, 0.8176], ["O", 0.0041, 0.2474, 0.9512], ["O", 0.9061, 0.9938, 0.8078], ["O", 0.6523, 0.6202, 0.8123], ["O", 0.4156, 0.9753, 0.5508], ["Mg", 0.6288, 0.6523, 0.5578], ["O", 0.0922, 0.014, 0.6729], ["O", 0.4139, 0.124, 0.8838], ["O", 0.7181, 0.737, 0.7311], ["O", 0.0242, 0.1194, 0.5446], ["O", 0.38, 0.3742, 0.985], ["Si", 0.0438, 0.979, 0.5264], ["O", 0.0082, 0.6135, 0.8578], ["Mg", 0.1493, 0.6501, 0.9109], ["O", 0.08, 0.8302, 0.86], ["O", 0.3881, 0.4177, 0.5714], ["O", 0.9491, 0.8866, 0.5505], ["Mg", 0.1713, 0.1811, 0.9155], ["O", 0.4337, 0.8499, 0.9652], ["Si", 0.7502, 0.5976, 0.7131], ["O", 0.485, 0.3068, 0.6424], ["Mg", 0.5174, 0.4151, 0.6945], ["O", 0.163, 0.0745, 0.8668], ["Mg", 0.4274, 0.7632, 0.8801], ["O", 0.0549, 0.7325, 0.7814], ["O", 0.2547, 0.6146, 0.778], ["Si", 0.0066, 0.7393, 0.8286], ["O", 0.7531, 0.8137, 0.4643], ["O", 0.4277, 0.7443, 0.815], ["Mg", 0.6181, 0.2139, 0.9145], ["Mg", 0.5973, 0.766, 0.7886], ["O", 0.403, 0.2675, 0.8225], ["O", 0.7015, 0.9613, 0.5282], ["Si", 0.5559, 0.631, 0.6372], ["O", 0.2497, 0.15, 0.572], ["O", 0.7723, 0.5029, 0.7519], ["Mg", 0.8693, 0.1946, 0.5954], ["O", 0.8841, 0.883, 0.986], ["O", 0.2897, 0.6227, 0.8666], ["Si", 0.1634, 0.695, 0.748], ["Si", 0.659, 0.6349, 0.9243], ["Mg", 0.4775, 0.8861, 0.6139], ["O", 0.2954, 0.2795, 0.4731], ["O", 0.9827, 0.5637, 0.5552], ["Mg", 0.5645, 0.0965, 0.5489], ["O", 0.8702, 0.6058, 0.6838], ["O", 0.5634, 0.93, 0.888], ["O", 0.0355, 0.4682, 0.6495], ["O", 0.8095, 0.933, 0.884], ["Si", 0.7512, 0.0944, 0.7015], ["Mg", 0.9511, 0.7116, 0.5839], ["O", 0.014, 0.107, 0.7466], ["O", 0.5618, 0.7611, 0.515], ["Mg", 0.4013, 0.8429, 0.5076]]}, "definitions": "The barrier for holes is the channel's valence edge less the insulator's, and that for electrons is the insulator's conduction edge less the channel's. By our own rule, the glass's valence edge passes over one filled level for every 20 anions, which in oxides usually puts it 0.2 to 0.7 eV under the highest, and with nitrogen can put it further. Its conduction edge passes over up to as many empty levels that are spread over fewer than ten atoms.", "run_times": ["r²SCAN and HSE06 on the channel's crystal in our DFT code (8 atoms): 26 s on 16 vCPUs (Intel Xeon).", "melt, quench and vibrations of the glass with PET-MAD, 6 runs (117 atoms): 1,470 to 2,475 s each on 4 vCPUs (AMD EPYC, Intel Xeon).", "r²SCAN relaxation of the glass in our DFT code, 6 runs (117 atoms): 83 to 596 s each on 16 vCPUs (AMD EPYC, Intel Xeon).", "levels of the glass in our DFT code, once with HSE06 and twice with dielectric-dependent PBE0, 6 runs (117 atoms): 192 to 571 s each on 16 vCPUs (AMD EPYC, Intel Xeon).", "melt and quench of the insulator on the channel with PET-MAD, 10 runs (234 atoms): 640 to 1,475 s each on 16 vCPUs (AMD EPYC, Intel Xeon).", "r²SCAN relaxation of the stack in our DFT code, 10 runs (234 atoms): 103 to 280 s each on 16 vCPUs (AMD EPYC, Intel Xeon)."]}